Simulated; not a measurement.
{"formula": "Pt3Si", "space_group": "Pnma", "property": "Seebeck coefficient against doping and temperature", "of": {"carriers": "electrons"}, "method": {"name": "Boltzmann equation at a constant relaxation time, on HSE06's bands with spin–orbit coupling, as our own script fitted them to its levels and r²SCAN's", "program": "The DFT code and BoltzTraP2 26.3.1", "known_error": "In our tests on five undoped semimetals at 300 K, it had the wrong sign in two, and missed the measured coefficients by 8 to 79 μV/K, while it gave another, Fe₂VAl, a false gap of about 1 eV. In later tests with the DFT code on ScAs and WSi₂, whose bands overlap by over 1 eV, it had the right signs, and missed their small coefficients by up to 7 μV/K. Our only test on a doped crystal whose bands overlap by over 0.1 eV in r²SCAN was Cu₃SbSe₄, which is really a semiconductor, and there it missed measured coefficients by up to 370 μV/K."}, "notes": ["BoltzTraP2 interpolated the bands from 769 k-points that symmetry leaves distinct, and misses further points near the edges by about 7 meV.", "Each mass is that of one parabolic band with as many electrons and the same conductivity or Seebeck coefficient. Those are of the electrons alone, and count the undoped crystal's own among them.", "The values without an axis are for grains of all orientations side by side.", "While one sign of carrier conducts, the coefficient depends on how the relaxation time changes with energy, and not on its length. The second set of values has scattering in proportion to the density of states, which in doped crystals missed measurements by more, nearly always falling short, and sometimes had the wrong sign. Among undoped semimetals it had the measured sign in CoSi, NbP, NbAs, TaAs and ScAs, but on r²SCAN's bands not in Fe₂VAl.", "Doping only moves the Fermi level in the static crystal's bands, which is crude at 10²¹ per cm³. Phonon drag and polarons are left out, and whether the crystal can be so doped or so heated isn't calculated."], "caution": "Some of these results are doubtful; see the notes after them.", "structure": {"cell": {"a": 5.656, "b": 7.574, "c": 5.54}, "sites": [["Pt", "4c", 0.0043, 0.25, 0.0796], ["Pt", "8d", 0.1807, 0.0482, 0.6867], ["Si", "4c", 0.4127, 0.25, -0.0023]], "relaxed_in": "r²SCAN", "starting_structure": "a calculated one from the Materials Project"}, "values": {"seebeck_coefficient_microvolt_per_K": null}, "ground_state": {"method": "r²SCAN", "program": "dft", "energy_above_hull_meV_per_atom": 72, "magnetic_order": "none"}, "notes_on_the_results": {"notes": ["The fit to HSE06's levels misses by more than our check allows. So the figures are only a guide, and aren't counted as this crystal's values.", "The bands are r²SCAN's, corrected by a fit to HSE06's own levels at 62 k-points. Near the edges the fit misses a point that is left out of it by about 36 meV, on average.", "The bands have an overlap of 0.74 eV, against an overlap of 0.61 eV in r²SCAN with spin–orbit coupling. A narrow gap or an overlap can change much with the method, and these results with it. HSE06 was made self-consistent on a thin k-mesh, which can widen a narrow gap by about 0.05 eV.", "Within 0.3 eV of their bottom, the conduction bands have minima at a point near k = (0, 0, 0.07) (2 valleys), at a point near k = (0, 0, 0.15) (2 valleys, 0.01 eV higher), at Γ (one valley, 0.28 eV higher) and at a point near k = (0.12, 0.21, 0.28) (8 valleys, 0.29 eV higher). Here k is in the reciprocal axes of the conventional cell. Near the conduction band's bottom the fit misses one of HSE06's own levels by 52 meV, so a valley there may be only the fit's, and the electrons' masses and coefficients may be well off. Valleys with a barrier of under 15 meV between them count as one.", "If the real crystal has a gap, even HSE06 may leave it too narrow or closed, since the structure was relaxed without one, which can move the bonds that set it.", "The undoped crystal's own electrons and holes change the coefficient by 10 μV/K or more up to 10²¹ per cm³ at 300 K, up to 10²¹ at 600 K and up to 10²¹ at 900 K, and the second set's often at heavier doping and lower temperature too. Those values, of which some even have their sign reversed, hang on the overlap, and on giving electrons and holes the same relaxation time.", "The undoped values hang on the overlap, and the coefficient above all on the assumption that electrons and holes have the same relaxation time.", "The highest power factor is sought among the dopings of 10¹⁷ to 10²¹ per cm³ that give the coefficient the carriers' own sign, and leave the Fermi level within 0.5 eV of the overlap. At 300, 600 and 900 K it is still rising at one of those limits. At 300, 600 and 900 K its coefficient is under 100 μV/K in size, so the carriers' own conduction of heat would leave a poor thermoelectric."]}, "run_times": {"this_property": ["r²SCAN+SOC single point with band energies, 17 runs (16 atoms, 216 k-points): from 37 s (bands at 8 k-points) to 63 s (bands at 61 k-points) on 16 vCPUs (AMD EPYC), summing to 14 min.", "Gaussian-process model of a hybrid's correction to the bands, 5 runs: 2 to 3 s each on 4 vCPUs (AMD EPYC), summing to 12 s.", "HSE06+SOC single point with band energies, 9 runs (16 atoms, 3×3×3 k-mesh, bands at 6 k-points, light settings): 4.4 to 8.3 min each on 32 vCPUs (AMD EPYC), summing to 47 min.", "BoltzTraP2, band interpolation and Boltzmann transport (16 atoms, 14 bands, 769 irreducible k-points): 30 s on 4 vCPUs (AMD EPYC).", "BoltzTraP2, band interpolation and search for valleys (16 atoms, 14 bands, 769 irreducible k-points): 24 s on 4 vCPUs (AMD EPYC).", "Together these used 29 vCPU-hours."]}}